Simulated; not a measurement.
{"formula": "CdBi2", "space_group": "I4_122", "property": "optical response and colour of a metal", "method": {"name": "r²SCAN+rVV10", "program": "dft", "known_error": "In our tests on 21 metals, its reflectance near 633 nm missed the measured one by 4 percentage points in the median, but by 19 to 28 in copper, TiN and AuAl₂, and in an earlier test by 38 in VN."}, "notes": ["The spectrum is that of independent particles, without local fields or spin–orbit coupling. The free electrons' damping isn't calculated, but taken as 0.1 eV. The transitions between bands are smeared by 0.1 eV, and their lifetimes, which would smooth peaks and dips, are left out.", "A reflectance is a flat surface's at normal incidence, and the colour is that of its mirror reflection in daylight. They and ε are means over polarisations. The film is free-standing and has that mean ε, and the sunlight is AM1.5G. The sphere is far smaller than the wavelength, and a value for a range is a mean over photon energy."], "caution": "Some of these results are doubtful; see the notes after them.", "values": {"unscreened_plasma_energy_of_free_electrons_eV": null, "polarisation_of_plasmon_and_onset": "none, as they are those of the mean ε", "lowest_plasmon_eV": null, "interband_onset_eV": null, "reflectance_percent": {"450 nm": 67, "550 nm": 65, "633 nm": 63, "650 nm": 62}, "permittivity_at_633_nm": {"ε1": 6.7, "ε2": 41}, "interband_ε2": {"0.5 eV": 9.1, "0.75 eV": 12, "1 eV": 16, "1.25 eV": 24, "1.5 eV": 47, "2 eV": 41, "3 eV": 13, "5 eV": 5.5}, "colour_CIELAB": {"L*": 84, "a*": 0, "b*": -2, "C*": 2}, "sunlight_absorbed_by_an_opaque_piece_percent": 40, "daylight_through_a_10_nm_film_percent": 11, "width_of_hyperbolic_range_eV": 0.0, "absorption_of_a_small_sphere_in_water_um2_per_um3": {"400 to 700 nm": 10, "700 to 1350 nm": 2.0}, "mean_interband_ε2_from_800_to_2500_nm": 21}, "structure": {"cell": {"a": 8.838, "c": 5.218}, "sites": [["Cd", "4a", 0, 0, 0], ["Bi", "8f", 0.468, 0.25, 0.125]], "relaxed_in": "r²SCAN+rVV10", "starting_structure": "a guess, made by putting other elements into another crystal's structure, and relaxing or resizing it with learned potentials"}, "ground_state": {"method": "r²SCAN+rVV10", "program": "dft", "energy_above_hull_meV_per_atom": 67, "magnetic_order": "none"}, "notes_on_the_results": {"notes": ["In this method it is a semimetal, whose few free carriers depend on how the Fermi level is smeared. Their plasma energy comes out about 1.0 eV (1.0 across c and 1.2 along c), which is too rough to count as a value, and the plasmon gets none either.", "Up to 8 eV, the mean ε₂ of the transitions between bands has a local peak of 49 at 1.6 eV. It is already over 1 at 0.3 eV, the lowest energy that is looked at, so no onset is given.", "At 633 nm, depending on the polarisation, it reflects 64% across c and 61% along c, a contrast of 3 points.", "The absorption of a small sphere of it in water has no strong, clear peak between 0.5 and 5 eV, but rises to 101 μm² per μm³ by 5 eV. The sphere's plasmon needs ε₁ near −3.5 and a small ε₂.", "The remaining notes are on the crystal's structure and ground state.", "Learned potentials relaxed some other structures of this formula and put them higher, and DFT didn't calculate them, so one may still be lower."]}, "run_times": {"this_property": ["r²SCAN+rVV10 single point with independent-particle optics (6 atoms, 320 k-points, 55 empty bands): 28 min on 4 vCPUs (AMD EPYC)."]}}